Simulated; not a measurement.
{"material": "V₃Rh on CdTe(110)", "family": "metallic compounds on III–V and II–VI semiconductors", "design": {"semiconductor": "CdTe", "face": "(110)", "contact": "V3Rh"}, "name": "V₃Rh on CdTe(110)", "semiconductor": "CdTe", "semiconductor_face": "(110)", "contact": "V3Rh", "contact_structure": "relaxed from COD 1538188", "contact_space_group": "Pm-3n", "spin": "none, so any magnetic order is left out", "terminating_element": null, "segregated_element": null, "method": "Periodic cells of alternating semiconductor and contact, each with two interfaces and its own orientation of the contact, which takes the strain. The learned potential PET-MAD chose each cell's endings and arrangement. Our DFT code then relaxed all but the semiconductor's middle in r²SCAN (PAW, 480 eV). A barrier joins r²SCAN's Fermi level to the bulk's HSE06 band edges through the electrostatic potential in that middle, with spin–orbit coupling in the valence edge. It and the interface energy are means of the cell's two interfaces. The interface energy is against the bulk semiconductor and the strained contact, whose strain energy is the learned potential's, at the chemical potentials given, which are in the middle of any range that is left free, and against the pure element for any added atoms. That with no reservoir has each cell at the potentials that favour it least, of those that the two crystals allow. A relaxation has settled once its forces are under 0.12 eV/Å and the next step promises under 0.03 eV, or once they are under 0.35 eV/Å and two steps have gained under 0.03 eV.", "check_against_measurements": {"summary": "This method failed its comparison with measurements on such contacts. Against 47 published barriers of cleanly laid contacts on III–V crystals, nearly all pure metals and two on an antimony-covered face, it was 0.30 eV off (root mean square), and 0.19 eV too low on average. The difference between two contacts on one crystal was 0.22 eV off, which is worse than the 0.17 eV of predicting none, though the difference between two semiconductors under one metal did beat that. These compounds, the ordered alloys and interface energies are unchecked. So these values are this method's, and aren't known to be a real contact's.", "properties": {}}, "notes": ["every interface is clean and at 0 K; the search lets the outer 3 to 4 Å of each crystal mix, which for a reactive metal can take up most or all of the contact, as that may be only 11 Å thick", "the search is short and can miss the lowest arrangement, and the barriers have no image lowering or band bending", "the k-mesh is shifted to leave out the zone's centre, so states at a band's very edge aren't sampled; a negative barrier means that the Fermi level lies in the band, and its size is rough", "VASP supplied the band edges' small steps from the k-mesh to the true extrema, and the spin–orbit shift", "the comparison with measurements above has no II–VI crystal; in a separate one, electron barriers on ZnS, ZnTe and CdTe were nearly 0.4 eV too low"], "caution": "Some of these results are doubtful; see the notes after them.", "electron_barrier_eV": 0.04, "hole_barrier_eV": 1.2, "hse06_band_gap_eV": 1.24, "interface_energy_J_per_m2": 1.37, "interface_energy_with_no_reservoir_J_per_m2": 1.89, "values_are": "means over the cells", "cells_without_a_result": 0, "barrier_standard_error_eV": 0.11, "barrier_standard_error_is": "from these cells' scatter", "chemical_potentials_against_the_elements_eV": {"Cd": -0.57, "Te": -0.57, "V": -0.24, "Rh": -0.73}, "cells": [{"contact_face": "(110)", "contact_strains_percent": [-2.3, -2.3], "area_angstrom2": 60.9, "formula": "Cd24Rh21Te27V48", "electron_barrier_eV": 0.25, "hole_barrier_eV": 0.99, "interface_energy_J_per_m2": 1.27, "k_mesh": [4, 4, 1], "largest_force_eV_per_angstrom": 0.084, "relaxation_settled": true, "thickest_mixed_layer_angstrom": 0.0, "contact_atoms": 69, "contact_atoms_over_3.6_angstrom_from_the_semiconductors": 46, "structure_from_the_learned_potential": {"lattice_angstrom": [[4.639, 6.561, 0.0], [-4.639, 6.561, 0.0], [-2.293, -1.43, 43.878]], "species": ["V", "V", "V", "V", "V", "V", "V", "V", "V", "V", "V", "V", "Rh", "Rh", "Rh", "Rh", "Te", "Te", "Te", "Te", "Cd", "Cd", "Cd", "Cd", "Te", "Te", "Te", "Te", "Cd", "Cd", "Te", "Te", "Cd", "Cd", "Te", "Te", "Cd", "Cd", "Te", "Te", "Cd", "Cd", "Te", "Te", "Cd", "Cd", "Te", "Te", "Cd", "Cd", "Te", "Te", "Cd", "Cd", "Te", "Cd", "Cd", "Te", "Cd", "Te", "Te", "Cd", "Cd", "Cd", "Te", "Rh", "Te", "Te", "Rh", "Rh", "Rh", "Rh", "V", "V", "V", "V", "V", "V", "V", "V", "V", "V", "V", "V", "Rh", "Rh", "Rh", "Rh", "V", "V", "V", "V", "V", "V", "V", "V", "V", "V", "V", "V", "Rh", "Rh", "Rh", "Rh", "V", "V", "V", "V", "V", "V", "V", "V", "V", "V", "V", "V", "Rh", "Rh", "Rh", "Rh"], "cartesian_positions_angstrom": [[0.002, 11.614, -16.813], [0.002, 5.053, -16.814], [2.323, 3.456, -16.774], [-2.316, 3.456, -16.774], [3.492, 7.499, -15.932], [-1.147, 7.498, -15.932], [1.16, 7.502, -15.931], [-3.478, 7.502, -15.931], [0.006, 9.997, -15.13], [0.006, 3.436, -15.13], [-2.313, 5.056, -15.089], [2.326, 5.055, -15.088], [-2.314, 9.182, -14.285], [2.325, 9.182, -14.285], [0.006, 12.28, -14.229], [0.006, 5.719, -14.229], [0.005, 8.136, -13.223], [0.005, 1.576, -13.223], [-0.003, 11.493, -11.61], [-0.003, 4.932, -11.61], [-2.321, 9.852, -11.483], [-2.321, 3.291, -11.483], [-4.639, 6.584, -9.296], [-0.0, 6.584, -9.297], [2.318, 8.197, -9.233], [-2.321, 8.198, -9.234], [0.001, 11.495, -6.976], [0.0, 4.935, -6.976], [-2.318, 9.868, -6.922], [-2.318, 3.308, -6.922], [-2.32, 8.201, -4.639], [2.32, 8.201, -4.639], [-4.639, 6.561, -4.639], [0.0, 6.561, -4.639], [0.0, 11.481, -2.32], [0.0, 4.92, -2.32], [-2.32, 9.841, -2.32], [-2.32, 3.28, -2.32], [-2.32, 8.201, 0.0], [2.32, 8.201, 0.0], [-4.639, 6.561, 0.0], [0.0, 6.561, 0.0], [0.0, 11.481, 2.32], [0.0, 4.92, 2.32], [-2.32, 9.841, 2.32], [-2.32, 3.28, 2.32], [-2.32, 8.201, 4.639], [2.32, 8.201, 4.639], [-4.639, 6.561, 4.639], [0.0, 6.561, 4.639], [0.009, 11.486, 6.958], [0.009, 4.924, 6.957], [-2.309, 9.86, 6.901], [-2.309, 3.274, 6.985], [-2.304, 8.139, 9.165], [0.089, 6.592, 9.247], [4.582, 6.596, 9.248], [2.332, 8.301, 9.426], [2.336, 3.713, 10.919], [-0.077, 4.907, 11.534], [0.11, 11.468, 11.535], [2.334, 9.238, 12.205], [0.893, 6.459, 13.694], [3.782, 6.445, 13.702], [-2.296, 6.71, 14.392], [2.342, 8.539, 14.862], [0.057, 3.386, 14.925], [-0.014, 9.949, 14.93], [2.34, 4.554, 15.988], [-2.296, 4.517, 16.043], [0.102, 1.004, 16.045], [-0.054, 7.566, 16.05], [2.344, 6.889, 16.759], [-0.008, 5.249, 16.886], [0.053, 11.812, 16.887], [-2.295, 7.012, 17.026], [-1.138, 2.747, 17.602], [1.193, 9.305, 17.606], [1.197, 2.841, 17.705], [-1.142, 9.406, 17.707], [-2.296, 5.26, 18.546], [2.343, 5.285, 18.557], [0.031, 6.893, 18.582], [0.018, 0.333, 18.582], [0.037, 10.99, 19.406], [0.013, 4.429, 19.406], [-2.294, 7.744, 19.46], [2.345, 7.726, 19.37], [2.345, 3.651, 20.265], [-2.293, 3.621, 20.223], [0.032, 8.537, 20.248], [0.02, 1.978, 20.248], [-1.134, 6.08, 21.117], [3.511, 6.085, 21.11], [1.186, 6.083, 21.11], [-3.447, 6.078, 21.118], [-2.294, 8.553, 21.981], [2.346, 8.531, 21.948], [0.03, 10.195, 21.97], [0.025, 3.634, 21.97], [0.025, 7.724, 22.818], [0.028, 1.164, 22.818], [-2.292, 4.436, 22.813], [2.347, 4.453, 22.827], [-2.292, 6.91, 23.675], [2.347, 6.916, 23.669], [0.028, 5.26, 23.681], [0.029, 11.82, 23.681], [-1.128, 2.804, 24.522], [-1.127, 9.367, 24.526], [1.189, 2.804, 24.527], [1.19, 9.362, 24.522], [-2.292, 5.252, 25.383], [2.347, 5.256, 25.389], [0.029, 6.925, 25.392], [0.029, 0.364, 25.392], [0.027, 4.453, 26.237], [0.028, 11.014, 26.237], [2.348, 7.719, 26.23], [-2.291, 7.717, 26.23]]}, "structure_relaxed_in_r2scan": {"lattice_angstrom": [[4.639, 6.561, 0.0], [-4.639, 6.561, 0.0], [-2.299, -1.399, 43.865]], "species": ["V", "V", "V", "V", "V", "V", "V", "V", "V", "V", "V", "V", "Rh", "Rh", "Rh", "Rh", "Te", "Te", "Te", "Te", "Cd", "Cd", "Cd", "Cd", "Te", "Te", "Te", "Te", "Cd", "Cd", "Te", "Te", "Cd", "Cd", "Te", "Te", "Cd", "Cd", "Te", "Te", "Cd", "Cd", "Te", "Te", "Cd", "Cd", "Te", "Te", "Cd", "Cd", "Te", "Te", "Cd", "Cd", "Te", "Cd", "Cd", "Te", "Cd", "Te", "Te", "Cd", "Cd", "Cd", "Te", "Rh", "Te", "Te", "Rh", "Rh", "Rh", "Rh", "V", "V", "V", "V", "V", "V", "V", "V", "V", "V", "V", "V", "Rh", "Rh", "Rh", "Rh", "V", "V", "V", "V", "V", "V", "V", "V", "V", "V", "V", "V", "Rh", "Rh", "Rh", "Rh", "V", "V", "V", "V", "V", "V", "V", "V", "V", "V", "V", "V", "Rh", "Rh", "Rh", "Rh"], "cartesian_positions_angstrom": [[0.006, 11.584, -16.805], [0.005, 5.021, -16.806], [2.324, 3.414, -16.75], [-2.313, 3.414, -16.75], [3.485, 7.462, -15.921], [-1.152, 7.458, -15.924], [1.164, 7.459, -15.924], [-3.473, 7.462, -15.921], [0.005, 9.904, -15.096], [0.005, 3.349, -15.087], [-2.317, 5.07, -15.057], [2.328, 5.07, -15.057], [-2.314, 9.104, -14.283], [2.325, 9.104, -14.283], [0.005, 12.247, -14.219], [0.005, 5.687, -14.221], [0.006, 8.096, -13.173], [0.006, 1.534, -13.174], [0.0, 11.516, -11.569], [0.0, 4.956, -11.57], [-2.319, 9.892, -11.553], [-2.319, 3.331, -11.553], [-4.638, 6.639, -9.284], [0.001, 6.639, -9.284], [2.32, 8.245, -9.246], [-2.319, 8.245, -9.246], [0.0, 11.517, -6.979], [0.0, 4.956, -6.979], [-2.319, 9.877, -6.93], [-2.319, 3.317, -6.93], [-2.32, 8.201, -4.639], [2.32, 8.201, -4.639], [-4.639, 6.561, -4.639], [0.0, 6.561, -4.639], [0.0, 11.481, -2.32], [0.0, 4.92, -2.32], [-2.32, 9.841, -2.32], [-2.32, 3.28, -2.32], [-2.32, 8.201, 0.0], [2.32, 8.201, 0.0], [-4.639, 6.561, 0.0], [0.0, 6.561, 0.0], [0.0, 11.481, 2.32], [0.0, 4.92, 2.32], [-2.32, 9.841, 2.32], [-2.32, 3.28, 2.32], [-2.32, 8.201, 4.639], [2.32, 8.201, 4.639], [-4.639, 6.561, 4.639], [0.0, 6.561, 4.639], [0.003, 11.506, 6.961], [0.011, 4.945, 6.96], [-2.312, 9.866, 6.913], [-2.312, 3.289, 6.975], [-2.308, 8.168, 9.186], [0.102, 6.63, 9.251], [4.561, 6.63, 9.252], [2.331, 8.354, 9.406], [2.335, 3.746, 10.953], [-0.07, 4.967, 11.543], [0.103, 11.526, 11.544], [2.34, 9.254, 12.248], [0.888, 6.509, 13.726], [3.792, 6.501, 13.734], [-2.297, 6.699, 14.378], [2.344, 8.576, 14.927], [0.113, 3.337, 14.872], [-0.065, 9.897, 14.873], [2.344, 4.523, 16.05], [-2.295, 4.527, 16.046], [0.089, 1.015, 16.085], [-0.04, 7.575, 16.085], [2.344, 6.869, 16.759], [-0.03, 5.184, 16.858], [0.08, 11.746, 16.858], [-2.294, 6.988, 17.0], [-1.137, 2.742, 17.615], [1.188, 9.303, 17.615], [1.183, 2.815, 17.708], [-1.131, 9.376, 17.708], [-2.294, 5.227, 18.586], [2.345, 5.27, 18.56], [0.031, 6.884, 18.584], [0.02, 0.324, 18.584], [0.028, 10.98, 19.398], [0.024, 4.419, 19.398], [-2.294, 7.73, 19.443], [2.345, 7.704, 19.378], [2.345, 3.631, 20.26], [-2.294, 3.585, 20.224], [0.026, 8.523, 20.245], [0.025, 1.962, 20.245], [-1.135, 6.059, 21.112], [3.504, 6.067, 21.11], [1.187, 6.068, 21.11], [-3.452, 6.06, 21.112], [-2.294, 8.535, 21.972], [2.346, 8.526, 21.961], [0.028, 10.172, 21.974], [0.024, 3.611, 21.974], [0.026, 7.708, 22.825], [0.026, 1.148, 22.825], [-2.294, 4.423, 22.814], [2.346, 4.431, 22.823], [-2.293, 6.893, 23.669], [2.346, 6.898, 23.675], [0.026, 5.247, 23.689], [0.027, 11.807, 23.689], [-1.13, 2.784, 24.543], [-1.13, 9.347, 24.543], [1.182, 2.786, 24.543], [1.182, 9.344, 24.543], [-2.293, 5.246, 25.374], [2.346, 5.246, 25.381], [0.027, 6.893, 25.415], [0.026, 0.333, 25.415], [0.026, 4.443, 26.245], [0.027, 11.004, 26.245], [2.346, 7.72, 26.242], [-2.293, 7.721, 26.236]]}}, {"contact_face": "(100)", "contact_strains_percent": [3.7, -2.3], "area_angstrom2": 91.3, "formula": "Cd36Rh28Te40V80", "electron_barrier_eV": -0.1, "hole_barrier_eV": 1.34, "interface_energy_J_per_m2": 1.41, "k_mesh": [4, 2, 1], "largest_force_eV_per_angstrom": 0.062, "relaxation_settled": true, "thickest_mixed_layer_angstrom": 0.0, "contact_atoms": 108, "contact_atoms_over_3.6_angstrom_from_the_semiconductors": 76, "structure_from_the_learned_potential": {"lattice_angstrom": [[0.0, 6.561, 0.0], [-13.917, 0.0, 0.0], [3.226, 0.265, 44.367]], "species": ["Rh", "Rh", "V", "Rh", "Rh", "V", "V", "V", "V", "V", "V", "V", "V", "V", "V", "V", "V", "Rh", "V", "V", "V", "V", "Rh", "V", "V", "V", "Rh", "Rh", "Te", "Te", "Cd", "Cd", "Te", "Cd", "Te", "Te", "Te", "Te", "Te", "Cd", "Cd", "Cd", "Te", "Te", "Te", "Cd", "Cd", "Cd", "Te", "Te", "Te", "Cd", "Cd", "Cd", "Te", "Te", "Te", "Cd", "Cd", "Cd", "Te", "Te", "Te", "Cd", "Cd", "Cd", "Te", "Te", "Te", "Cd", "Cd", "Cd", "Te", "Te", "Te", "Cd", "Cd", "Cd", "Te", "Te", "Te", "Cd", "Cd", "Cd", "Cd", "Te", "Cd", "Te", "Cd", "Te", "Cd", "Te", "Cd", "Cd", "Te", "Te", "Te", "Cd", "Te", "Te", "Cd", "Cd", "Te", "Te", "Rh", "Rh", "V", "V", "V", "V", "V", "V", "Rh", "Rh", "V", "V", "V", "V", "V", "V", "V", "V", "V", "Rh", "V", "V", "V", "V", "V", "Rh", "Rh", "Rh", "V", "V", "V", "V", "Rh", "Rh", "Rh", "Rh", "V", "V", "V", "V", "V", "V", "V", "V", "V", "V", "V", "V", "V", "V", "V", "V", "V", "V", "V", "V", "Rh", "Rh", "Rh", "Rh", "V", "V", "V", "V", "Rh", "Rh", "Rh", "Rh", "V", "V", "V", "V", "V", "V", "V", "V", "V", "V", "V", "V"], "cartesian_positions_angstrom": [[-13.403, 4.415, -16.363], [-6.446, 4.433, -16.368], [-5.521, 1.957, -16.341], [-9.876, 1.153, -16.351], [-2.92, 1.148, -16.323], [-12.496, 1.943, -16.335], [-10.779, 3.618, -16.314], [-7.306, 0.334, -16.316], [-0.33, 0.337, -16.277], [-3.81, 3.623, -16.237], [-9.025, 5.244, -16.256], [-2.063, 5.237, -16.225], [-11.602, 6.053, -15.199], [-4.621, 6.014, -15.155], [-8.182, 2.823, -15.063], [-1.242, 2.798, -15.003], [-12.425, 3.654, -14.132], [-6.485, 1.233, -14.091], [-5.536, 3.686, -14.084], [-10.754, 1.848, -14.055], [-3.84, 1.869, -14.006], [-0.246, 5.291, -13.989], [-13.382, 1.251, -13.979], [-7.204, 5.326, -13.98], [-2.07, 0.217, -13.956], [-9.106, 0.239, -13.938], [-9.858, 4.315, -13.867], [-2.903, 4.352, -13.738], [-11.794, 5.972, -12.542], [-4.869, 6.313, -12.492], [-8.234, 2.363, -12.209], [-1.335, 2.341, -12.138], [-4.494, 3.127, -11.756], [-11.986, 2.622, -11.62], [-8.466, 5.261, -11.624], [-1.382, 5.37, -11.609], [-7.04, 1.81, -9.431], [-2.195, 1.778, -9.294], [-11.614, 1.527, -9.113], [-0.091, -0.011, -9.031], [-9.184, 0.056, -9.084], [-4.624, 0.288, -9.288], [-0.008, 4.825, -6.883], [-9.245, 4.873, -6.926], [-4.659, 5.014, -7.097], [-11.567, 3.294, -6.89], [-6.906, 3.26, -6.966], [-2.395, 3.308, -6.914], [-11.598, 1.64, -4.639], [-6.959, 1.64, -4.639], [-2.32, 1.64, -4.639], [-9.278, 0.0, -4.639], [-4.639, 0.0, -4.639], [0.0, 0.0, -4.639], [-9.278, 4.92, -2.32], [-4.639, 4.92, -2.32], [0.0, 4.92, -2.32], [-6.959, 3.28, -2.32], [-2.32, 3.28, -2.32], [-11.598, 3.28, -2.32], [-6.959, 1.64, 0.0], [-2.32, 1.64, 0.0], [-11.598, 1.64, 0.0], [-4.639, 0.0, 0.0], [0.0, 0.0, 0.0], [-9.278, 0.0, 0.0], [-4.639, 4.92, 2.32], [0.0, 4.92, 2.32], [-9.278, 4.92, 2.32], [-2.32, 3.28, 2.32], [-11.598, 3.28, 2.32], [-6.959, 3.28, 2.32], [-2.32, 1.64, 4.639], [-11.598, 1.64, 4.639], [-6.959, 1.64, 4.639], [0.0, 0.0, 4.639], [-9.278, 0.0, 4.639], [-4.639, 0.0, 4.639], [0.055, 4.931, 6.995], [-9.328, 4.968, 7.019], [-4.639, 4.856, 6.884], [-11.568, 3.219, 7.001], [-7.036, 3.324, 6.905], [-2.259, 3.323, 6.89], [-4.649, 0.042, 9.062], [-6.977, 1.594, 9.171], [-13.897, 0.038, 9.277], [-2.314, 1.643, 9.189], [-9.279, 6.511, 9.426], [-11.589, 1.659, 9.432], [-2.277, 3.512, 11.238], [-4.651, 5.007, 11.404], [-11.72, 3.528, 11.57], [-6.832, 3.138, 11.5], [-9.168, 4.723, 11.651], [-0.102, 5.185, 11.754], [-7.178, 1.256, 13.722], [-4.4, 6.54, 13.778], [-1.719, 2.243, 13.886], [-11.409, 0.152, 13.982], [-8.635, 5.493, 14.406], [-1.223, 5.958, 14.514], [-11.849, 3.255, 14.826], [-4.82, 3.493, 14.828], [-3.252, 1.354, 16.071], [-10.112, 1.365, 16.17], [-7.509, 2.264, 16.22], [-5.86, 0.642, 16.238], [-2.302, 3.818, 16.243], [-0.539, 2.233, 16.273], [-11.045, 5.446, 16.295], [-12.695, 0.584, 16.299], [-6.741, 4.706, 16.335], [-13.623, 4.672, 16.395], [-4.057, 5.526, 16.42], [-9.352, 3.736, 16.447], [-8.459, 6.349, 17.33], [-1.452, 6.364, 17.339], [-4.908, 3.002, 17.46], [-11.874, 2.969, 17.518], [-2.316, 2.214, 18.503], [-11.021, 0.589, 18.563], [-4.073, 0.602, 18.576], [-6.691, 1.398, 18.587], [-9.257, 2.208, 18.61], [-0.602, 3.865, 18.621], [-5.792, 5.505, 18.61], [-12.742, 5.5, 18.64], [-7.545, 3.882, 18.639], [-13.643, 1.39, 18.647], [-3.172, 4.674, 18.641], [-10.158, 4.694, 18.673], [-4.929, 3.036, 19.778], [-1.464, 6.322, 19.753], [-11.882, 3.034, 19.818], [-8.417, 6.324, 19.756], [-3.185, 1.406, 20.929], [-13.637, 4.683, 20.981], [-10.152, 1.396, 20.96], [-6.67, 4.688, 20.97], [-2.316, 3.852, 20.971], [-12.758, 0.581, 20.982], [-9.274, 3.863, 20.987], [-5.802, 0.588, 20.954], [-4.066, 5.504, 20.964], [-0.596, 2.216, 20.972], [-11.03, 5.512, 20.996], [-7.544, 2.216, 20.972], [-4.93, 3.042, 22.116], [-1.456, 6.323, 22.113], [-11.894, 3.044, 22.14], [-8.41, 6.324, 22.116], [-0.584, 3.871, 23.347], [-11.026, 0.592, 23.338], [-7.54, 3.872, 23.336], [-4.061, 0.592, 23.311], [-2.316, 2.222, 23.327], [-12.76, 5.503, 23.349], [-9.278, 2.22, 23.333], [-5.794, 5.504, 23.326], [-3.192, 4.685, 23.326], [-13.633, 1.405, 23.342], [-10.154, 4.685, 23.341], [-6.669, 1.403, 23.323], [-4.928, 3.043, 24.545], [-1.449, 6.324, 24.546], [-11.894, 3.043, 24.569], [-8.412, 6.324, 24.537], [-3.195, 1.407, 25.686], [-13.625, 4.686, 25.74], [-10.16, 1.405, 25.704], [-6.662, 4.688, 25.707], [-2.313, 3.87, 25.692], [-12.756, 0.583, 25.711], [-9.276, 3.865, 25.686], [-5.794, 0.582, 25.681], [-4.072, 5.511, 25.68], [-0.582, 2.23, 25.705], [-11.038, 5.509, 25.698], [-7.542, 2.223, 25.681], [-4.938, 3.054, 26.892], [-1.443, 6.324, 26.879], [-11.898, 3.049, 26.931], [-8.409, 6.321, 26.857]]}, "structure_relaxed_in_r2scan": {"lattice_angstrom": [[0.0, 6.561, 0.0], [-13.917, 0.0, 0.0], [3.217, 0.264, 44.393]], "species": ["Rh", "Rh", "V", "Rh", "Rh", "V", "V", "V", "V", "V", "V", "V", "V", "V", "V", "V", "V", "Rh", "V", "V", "V", "V", "Rh", "V", "V", "V", "Rh", "Rh", "Te", "Te", "Cd", "Cd", "Te", "Cd", "Te", "Te", "Te", "Te", "Te", "Cd", "Cd", "Cd", "Te", "Te", "Te", "Cd", "Cd", "Cd", "Te", "Te", "Te", "Cd", "Cd", "Cd", "Te", "Te", "Te", "Cd", "Cd", "Cd", "Te", "Te", "Te", "Cd", "Cd", "Cd", "Te", "Te", "Te", "Cd", "Cd", "Cd", "Te", "Te", "Te", "Cd", "Cd", "Cd", "Te", "Te", "Te", "Cd", "Cd", "Cd", "Cd", "Te", "Cd", "Te", "Cd", "Te", "Cd", "Te", "Cd", "Cd", "Te", "Te", "Te", "Cd", "Te", "Te", "Cd", "Cd", "Te", "Te", "Rh", "Rh", "V", "V", "V", "V", "V", "V", "Rh", "Rh", "V", "V", "V", "V", "V", "V", "V", "V", "V", "Rh", "V", "V", "V", "V", "V", "Rh", "Rh", "Rh", "V", "V", "V", "V", "Rh", "Rh", "Rh", "Rh", "V", "V", "V", "V", "V", "V", "V", "V", "V", "V", "V", "V", "V", "V", "V", "V", "V", "V", "V", "V", "Rh", "Rh", "Rh", "Rh", "V", "V", "V", "V", "Rh", "Rh", "Rh", "Rh", "V", "V", "V", "V", "V", "V", "V", "V", "V", "V", "V", "V"], "cartesian_positions_angstrom": [[-13.389, 4.416, -16.327], [-6.437, 4.431, -16.348], [-5.546, 1.966, -16.361], [-9.893, 1.144, -16.349], [-2.933, 1.139, -16.281], [-12.515, 1.954, -16.337], [-10.773, 3.606, -16.323], [-7.329, 0.336, -16.358], [-0.348, 0.309, -16.284], [-3.803, 3.601, -16.253], [-9.011, 5.23, -16.299], [-2.061, 5.22, -16.236], [-11.62, 6.083, -15.182], [-4.696, 6.053, -15.224], [-8.169, 2.826, -15.06], [-1.25, 2.796, -14.996], [-12.514, 3.543, -14.085], [-6.528, 1.227, -14.117], [-5.599, 3.639, -14.053], [-10.72, 1.914, -14.083], [-3.824, 1.912, -13.968], [-0.351, 5.178, -13.968], [-13.437, 1.161, -14.009], [-7.231, 5.313, -13.971], [-2.092, 0.264, -13.941], [-9.105, 0.294, -13.978], [-9.894, 4.378, -13.921], [-3.044, 4.447, -13.712], [-11.904, 5.844, -12.565], [-4.852, 6.326, -12.566], [-8.299, 2.428, -12.249], [-1.22, 2.507, -12.211], [-4.462, 3.16, -11.735], [-11.811, 2.531, -11.632], [-8.523, 5.277, -11.634], [-1.461, 5.448, -11.563], [-7.012, 1.795, -9.437], [-2.164, 1.813, -9.311], [-11.601, 1.471, -9.074], [-0.097, -0.028, -9.048], [-9.152, 0.037, -9.093], [-4.583, 0.297, -9.352], [-0.004, 4.823, -6.864], [-9.229, 4.857, -6.907], [-4.646, 5.036, -7.09], [-11.564, 3.29, -6.92], [-6.876, 3.249, -7.006], [-2.403, 3.309, -6.942], [-11.598, 1.64, -4.639], [-6.959, 1.64, -4.639], [-2.32, 1.64, -4.639], [-9.278, 0.0, -4.639], [-4.639, 0.0, -4.639], [0.0, 0.0, -4.639], [-9.278, 4.92, -2.32], [-4.639, 4.92, -2.32], [0.0, 4.92, -2.32], [-6.959, 3.28, -2.32], [-2.32, 3.28, -2.32], [-11.598, 3.28, -2.32], [-6.959, 1.64, 0.0], [-2.32, 1.64, 0.0], [-11.598, 1.64, 0.0], [-4.639, 0.0, 0.0], [0.0, 0.0, 0.0], [-9.278, 0.0, 0.0], [-4.639, 4.92, 2.32], [0.0, 4.92, 2.32], [-9.278, 4.92, 2.32], [-2.32, 3.28, 2.32], [-11.598, 3.28, 2.32], [-6.959, 3.28, 2.32], [-2.32, 1.64, 4.639], [-11.598, 1.64, 4.639], [-6.959, 1.64, 4.639], [0.0, 0.0, 4.639], [-9.278, 0.0, 4.639], [-4.639, 0.0, 4.639], [0.07, 4.933, 6.982], [-9.31, 4.966, 7.004], [-4.622, 4.856, 6.873], [-11.555, 3.217, 7.021], [-7.02, 3.322, 6.924], [-2.244, 3.314, 6.918], [-4.61, 0.034, 9.075], [-6.941, 1.585, 9.158], [-13.84, 0.025, 9.3], [-2.268, 1.632, 9.194], [-9.25, 6.501, 9.44], [-11.542, 1.67, 9.435], [-2.24, 3.529, 11.242], [-4.603, 5.023, 11.409], [-11.68, 3.502, 11.653], [-6.762, 3.141, 11.497], [-9.118, 4.69, 11.625], [-0.041, 5.171, 11.745], [-7.102, 1.263, 13.678], [-4.314, 6.595, 13.8], [-1.723, 2.23, 13.865], [-11.292, 0.207, 14.007], [-8.603, 5.51, 14.414], [-1.239, 5.998, 14.534], [-11.889, 3.262, 14.906], [-4.819, 3.565, 14.875], [-3.224, 1.392, 16.088], [-10.189, 1.447, 16.239], [-7.537, 2.251, 16.228], [-5.913, 0.541, 16.221], [-2.296, 3.85, 16.275], [-0.553, 2.256, 16.262], [-11.04, 5.468, 16.29], [-12.72, 0.575, 16.303], [-6.78, 4.7, 16.367], [-13.662, 4.707, 16.411], [-4.005, 5.582, 16.431], [-9.344, 3.734, 16.46], [-8.478, 6.364, 17.298], [-1.438, 6.374, 17.336], [-4.978, 2.982, 17.445], [-11.977, 2.997, 17.587], [-2.33, 2.219, 18.538], [-11.029, 0.562, 18.611], [-4.081, 0.592, 18.586], [-6.703, 1.388, 18.553], [-9.266, 2.204, 18.646], [-0.64, 3.875, 18.657], [-5.815, 5.506, 18.632], [-12.776, 5.508, 18.668], [-7.57, 3.865, 18.658], [-13.655, 1.394, 18.63], [-3.208, 4.672, 18.619], [-10.178, 4.685, 18.641], [-4.942, 3.038, 19.791], [-1.476, 6.318, 19.792], [-11.909, 3.041, 19.857], [-8.437, 6.319, 19.785], [-3.215, 1.393, 20.955], [-13.652, 4.679, 21.019], [-10.172, 1.395, 21.0], [-6.684, 4.681, 20.995], [-2.334, 3.843, 20.969], [-12.786, 0.574, 20.986], [-9.292, 3.86, 20.985], [-5.826, 0.572, 20.947], [-4.078, 5.504, 20.966], [-0.61, 2.21, 20.973], [-11.04, 5.518, 20.994], [-7.555, 2.219, 20.96], [-4.945, 3.044, 22.144], [-1.476, 6.309, 22.142], [-11.902, 3.043, 22.18], [-8.43, 6.313, 22.141], [-0.609, 3.854, 23.366], [-11.052, 0.575, 23.358], [-7.568, 3.859, 23.345], [-4.086, 0.577, 23.322], [-2.327, 2.22, 23.332], [-12.769, 5.499, 23.37], [-9.29, 2.22, 23.349], [-5.806, 5.503, 23.34], [-3.205, 4.676, 23.34], [-13.646, 1.396, 23.364], [-10.171, 4.68, 23.361], [-6.687, 1.4, 23.329], [-4.947, 3.037, 24.533], [-1.461, 6.329, 24.537], [-11.908, 3.035, 24.577], [-8.423, 6.325, 24.529], [-3.204, 1.403, 25.679], [-13.648, 4.678, 25.743], [-10.174, 1.398, 25.708], [-6.69, 4.678, 25.702], [-2.335, 3.857, 25.72], [-12.773, 0.574, 25.754], [-9.305, 3.854, 25.725], [-5.809, 0.572, 25.7], [-4.08, 5.502, 25.704], [-0.588, 2.228, 25.736], [-11.052, 5.505, 25.736], [-7.559, 2.227, 25.705], [-4.95, 3.048, 26.875], [-1.459, 6.324, 26.876], [-11.911, 3.044, 26.933], [-8.427, 6.318, 26.87]]}}, {"contact_face": "(110)", "contact_strains_percent": [-2.3, -2.3], "area_angstrom2": 91.3, "formula": "Cd36Rh30Te40V72", "electron_barrier_eV": -0.02, "hole_barrier_eV": 1.26, "interface_energy_J_per_m2": 1.42, "k_mesh": [4, 2, 1], "largest_force_eV_per_angstrom": 0.028, "relaxation_settled": true, "thickest_mixed_layer_angstrom": 0.0, "contact_atoms": 102, "contact_atoms_over_3.6_angstrom_from_the_semiconductors": 66, "structure_from_the_learned_potential": {"lattice_angstrom": [[4.639, 6.561, 0.0], [-9.278, 6.561, 0.0], [-0.004, -0.05, 43.224]], "species": ["V", "V", "V", "V", "V", "V", "V", "V", "V", "V", "V", "V", "V", "V", "V", "V", "V", "V", "Rh", "Rh", "Rh", "Rh", "Rh", "Rh", "Te", "Te", "Cd", "Te", "Te", "Cd", "Cd", "Te", "Cd", "Cd", "Te", "Te", "Te", "Cd", "Te", "Te", "Te", "Cd", "Cd", "Cd", "Te", "Te", "Te", "Cd", "Cd", "Cd", "Te", "Te", "Te", "Cd", "Cd", "Cd", "Te", "Te", "Te", "Cd", "Cd", "Cd", "Te", "Te", "Te", "Cd", "Cd", "Cd", "Te", "Te", "Te", "Cd", "Cd", "Cd", "Te", "Te", "Te", "Cd", "Cd", "Cd", "Te", "Te", "Te", "Cd", "Cd", "Cd", "Cd", "Te", "Cd", "Te", "Te", "Cd", "Te", "Cd", "Cd", "Cd", "Te", "Te", "Te", "Te", "Rh", "Rh", "Rh", "Rh", "Rh", "Rh", "V", "V", "V", "V", "V", "V", "V", "V", "V", "V", "V", "V", "V", "V", "V", "V", "V", "V", "Rh", "Rh", "Rh", "Rh", "Rh", "Rh", "V", "V", "V", "V", "V", "V", "V", "V", "V", "V", "V", "V", "V", "V", "V", "V", "V", "V", "Rh", "Rh", "Rh", "Rh", "Rh", "Rh", "V", "V", "V", "V", "V", "V", "V", "V", "V", "V", "V", "V", "V", "V", "V", "V", "V", "V", "Rh", "Rh", "Rh", "Rh", "Rh", "Rh"], "cartesian_positions_angstrom": [[0.345, 9.481, -18.531], [-3.576, 5.636, -18.499], [-5.102, 10.005, -18.465], [1.925, 5.114, -18.468], [2.6, 7.804, -18.482], [-5.848, 7.297, -18.44], [-0.846, 5.381, -17.757], [-0.075, 3.179, -17.695], [-2.367, 9.725, -17.665], [-1.634, 7.551, -17.648], [-3.152, 11.929, -17.618], [0.69, 0.985, -17.569], [-2.684, 3.596, -16.969], [-5.153, 5.077, -16.861], [-6.571, 9.51, -16.737], [-4.29, 7.743, -16.737], [3.521, 5.596, -16.759], [0.953, 7.29, -16.768], [1.004, 4.827, -16.066], [-1.512, 1.607, -15.994], [-0.354, 9.316, -15.999], [-4.16, 10.111, -15.959], [-2.757, 5.939, -15.929], [-6.609, 7.032, -15.879], [0.702, 2.367, -14.97], [-2.323, 8.428, -14.572], [-3.676, 12.202, -14.31], [2.456, 6.215, -14.316], [-2.923, 3.325, -14.329], [-0.68, 5.782, -14.19], [-5.082, 5.626, -14.082], [-5.577, 8.807, -14.023], [-2.384, 9.572, -11.679], [2.438, 3.557, -11.643], [-4.391, 11.571, -11.584], [-0.069, 4.926, -11.559], [-4.849, 4.888, -11.405], [-2.446, 3.451, -11.273], [-6.94, 8.392, -9.352], [-2.348, 8.116, -9.284], [2.327, 8.107, -9.26], [-0.019, 6.526, -9.197], [-9.14, 6.64, -9.247], [-4.752, 6.643, -9.148], [-4.659, 4.893, -6.95], [-4.61, 11.513, -6.983], [-0.016, 4.883, -6.928], [-2.336, 9.819, -6.959], [-6.931, 9.879, -6.912], [-2.334, 3.252, -6.95], [-2.32, 8.201, -4.639], [-6.959, 8.201, -4.639], [-2.32, 1.64, -4.639], [-4.639, 6.561, -4.639], [-9.278, 6.561, -4.639], [0.0, 6.561, -4.639], [-4.639, 4.92, -2.32], [-4.639, 11.481, -2.32], [0.0, 4.92, -2.32], [-2.32, 9.841, -2.32], [-6.959, 9.841, -2.32], [-2.32, 3.28, -2.32], [-2.32, 8.201, 0.0], [-6.959, 8.201, 0.0], [-2.32, 1.64, 0.0], [-4.639, 6.561, 0.0], [-9.278, 6.561, 0.0], [0.0, 6.561, 0.0], [-4.639, 4.92, 2.32], [-4.639, 11.481, 2.32], [0.0, 4.92, 2.32], [-2.32, 9.841, 2.32], [-6.959, 9.841, 2.32], [-2.32, 3.28, 2.32], [-2.32, 8.201, 4.639], [-6.959, 8.201, 4.639], [-2.32, 1.64, 4.639], [-4.639, 6.561, 4.639], [-9.278, 6.561, 4.639], [0.0, 6.561, 4.639], [-4.675, 4.857, 6.974], [-4.64, 11.642, 7.06], [0.021, 4.837, 6.938], [-2.426, 9.928, 6.856], [-6.836, 9.886, 6.906], [-2.34, 3.279, 6.914], [-0.122, 6.729, 8.966], [-2.54, 8.139, 9.078], [-9.168, 6.826, 9.334], [-6.722, 8.284, 9.264], [2.247, 8.202, 9.249], [-4.727, 6.276, 9.393], [-3.266, 12.068, 11.691], [-2.731, 8.939, 11.74], [-2.969, 2.509, 11.888], [-5.973, 8.866, 11.991], [-0.605, 6.604, 12.017], [0.133, 2.896, 12.002], [-4.642, 5.119, 12.261], [3.016, 5.583, 12.659], [-4.284, 10.263, 13.567], [-0.437, 9.153, 13.602], [-6.484, 6.784, 13.645], [-2.658, 5.956, 13.702], [0.799, 4.845, 13.688], [-1.312, 1.487, 13.761], [-1.961, 10.967, 14.417], [-4.25, 12.734, 14.427], [1.202, 2.268, 14.442], [-1.358, 3.943, 14.468], [-2.824, 8.295, 14.528], [-0.356, 6.822, 14.663], [-6.272, 10.773, 15.256], [-5.467, 8.597, 15.298], [-3.958, 4.209, 15.345], [-4.685, 6.386, 15.349], [2.246, 6.406, 15.388], [1.476, 8.607, 15.451], [-3.528, 10.52, 16.125], [-0.394, 1.778, 16.161], [-1.255, 8.86, 16.177], [0.284, 4.468, 16.177], [-7.419, 6.671, 16.151], [-1.976, 6.144, 16.229], [-5.874, 4.764, 17.018], [-7.385, 9.147, 17.024], [0.33, 6.946, 17.131], [-2.007, 3.674, 17.064], [-3.561, 8.047, 17.051], [-5.086, 12.418, 16.998], [-3.542, 5.588, 17.893], [-5.074, 9.974, 17.855], [2.68, 7.782, 17.903], [0.296, 9.411, 17.91], [-5.886, 7.221, 17.881], [1.874, 5.032, 17.886], [-1.629, 7.503, 18.766], [-3.165, 11.874, 18.734], [-0.05, 3.126, 18.743], [-2.399, 9.692, 18.74], [-8.564, 7.5, 18.733], [-0.839, 5.31, 18.769], [-5.117, 5.039, 19.59], [-6.639, 9.411, 19.597], [1.102, 7.23, 19.633], [-2.764, 3.401, 19.609], [-4.321, 7.779, 19.611], [3.433, 5.592, 19.588], [-4.327, 10.234, 20.449], [-1.206, 1.49, 20.464], [-2.788, 5.86, 20.454], [-0.469, 9.141, 20.458], [-6.645, 6.955, 20.459], [1.114, 4.771, 20.45], [-2.007, 11.06, 21.298], [1.109, 2.312, 21.326], [-0.447, 6.683, 21.306], [-2.796, 8.32, 21.322], [-4.318, 12.694, 21.316], [-1.218, 3.951, 21.284], [-4.72, 6.414, 22.168], [-6.247, 10.782, 22.178], [1.479, 8.592, 22.147], [-5.486, 8.598, 22.177], [2.266, 6.41, 22.171], [-3.95, 4.225, 22.146], [-3.572, 10.504, 23.028], [-0.45, 1.755, 23.03], [-2.027, 6.134, 23.006], [-1.223, 8.872, 23.02], [-7.395, 6.698, 23.055], [0.358, 4.507, 23.014], [-7.412, 9.145, 23.914], [0.308, 6.96, 23.854], [-5.886, 4.772, 23.853], [-3.556, 8.049, 23.894], [-5.072, 12.433, 23.886], [-1.994, 3.67, 23.785]]}, "structure_relaxed_in_r2scan": {"lattice_angstrom": [[4.639, 6.561, 0.0], [-9.278, 6.561, 0.0], [0.015, -0.014, 43.247]], "species": ["V", "V", "V", "V", "V", "V", "V", "V", "V", "V", "V", "V", "V", "V", "V", "V", "V", "V", "Rh", "Rh", "Rh", "Rh", "Rh", "Rh", "Te", "Te", "Cd", "Te", "Te", "Cd", "Cd", "Te", "Cd", "Cd", "Te", "Te", "Te", "Cd", "Te", "Te", "Te", "Cd", "Cd", "Cd", "Te", "Te", "Te", "Cd", "Cd", "Cd", "Te", "Te", "Te", "Cd", "Cd", "Cd", "Te", "Te", "Te", "Cd", "Cd", "Cd", "Te", "Te", "Te", "Cd", "Cd", "Cd", "Te", "Te", "Te", "Cd", "Cd", "Cd", "Te", "Te", "Te", "Cd", "Cd", "Cd", "Te", "Te", "Te", "Cd", "Cd", "Cd", "Cd", "Te", "Cd", "Te", "Te", "Cd", "Te", "Cd", "Cd", "Cd", "Te", "Te", "Te", "Te", "Rh", "Rh", "Rh", "Rh", "Rh", "Rh", "V", "V", "V", "V", "V", "V", "V", "V", "V", "V", "V", "V", "V", "V", "V", "V", "V", "V", "Rh", "Rh", "Rh", "Rh", "Rh", "Rh", "V", "V", "V", "V", "V", "V", "V", "V", "V", "V", "V", "V", "V", "V", "V", "V", "V", "V", "Rh", "Rh", "Rh", "Rh", "Rh", "Rh", "V", "V", "V", "V", "V", "V", "V", "V", "V", "V", "V", "V", "V", "V", "V", "V", "V", "V", "Rh", "Rh", "Rh", "Rh", "Rh", "Rh"], "cartesian_positions_angstrom": [[0.303, 9.422, -18.6], [-3.594, 5.598, -18.484], [-5.116, 9.955, -18.486], [1.883, 5.057, -18.493], [2.575, 7.746, -18.515], [-5.881, 7.242, -18.483], [-0.862, 5.348, -17.716], [-0.1, 3.161, -17.663], [-2.403, 9.692, -17.669], [-1.658, 7.526, -17.666], [-3.18, 11.879, -17.596], [0.661, 0.956, -17.564], [-2.713, 3.566, -17.02], [-5.217, 4.972, -16.839], [-6.612, 9.442, -16.708], [-4.225, 7.659, -16.768], [3.501, 5.566, -16.755], [0.924, 7.252, -16.823], [1.042, 4.826, -16.078], [-1.536, 1.598, -16.072], [-0.344, 9.254, -16.007], [-4.308, 10.056, -15.977], [-2.749, 5.868, -15.879], [-6.526, 6.953, -15.923], [0.637, 2.366, -14.966], [-2.335, 8.421, -14.562], [-3.71, 12.19, -14.401], [2.488, 6.231, -14.315], [-2.914, 3.391, -14.363], [-0.613, 5.852, -14.215], [-5.084, 5.659, -14.021], [-5.612, 8.753, -13.966], [-2.402, 9.549, -11.737], [2.476, 3.597, -11.7], [-4.355, 11.608, -11.57], [-0.039, 4.937, -11.547], [-4.828, 4.832, -11.352], [-2.398, 3.437, -11.342], [-6.924, 8.415, -9.362], [-2.351, 8.114, -9.284], [2.346, 8.107, -9.276], [-0.016, 6.532, -9.209], [-9.112, 6.638, -9.245], [-4.761, 6.632, -9.164], [-4.65, 4.894, -6.932], [-4.598, 11.513, -6.963], [-0.01, 4.888, -6.918], [-2.324, 9.811, -6.991], [-6.924, 9.876, -6.939], [-2.329, 3.244, -6.988], [-2.32, 8.201, -4.639], [-6.959, 8.201, -4.639], [-2.32, 1.64, -4.639], [-4.639, 6.561, -4.639], [-9.278, 6.561, -4.639], [0.0, 6.561, -4.639], [-4.639, 4.92, -2.32], [-4.639, 11.481, -2.32], [0.0, 4.92, -2.32], [-2.32, 9.841, -2.32], [-6.959, 9.841, -2.32], [-2.32, 3.28, -2.32], [-2.32, 8.201, 0.0], [-6.959, 8.201, 0.0], [-2.32, 1.64, 0.0], [-4.639, 6.561, 0.0], [-9.278, 6.561, 0.0], [0.0, 6.561, 0.0], [-4.639, 4.92, 2.32], [-4.639, 11.481, 2.32], [0.0, 4.92, 2.32], [-2.32, 9.841, 2.32], [-6.959, 9.841, 2.32], [-2.32, 3.28, 2.32], [-2.32, 8.201, 4.639], [-6.959, 8.201, 4.639], [-2.32, 1.64, 4.639], [-4.639, 6.561, 4.639], [-9.278, 6.561, 4.639], [0.0, 6.561, 4.639], [-4.668, 4.866, 6.955], [-4.622, 11.677, 7.062], [0.04, 4.85, 6.938], [-2.429, 9.934, 6.876], [-6.808, 9.893, 6.914], [-2.33, 3.298, 6.92], [-0.064, 6.723, 9.016], [-2.498, 8.111, 9.04], [-9.12, 6.876, 9.39], [-6.673, 8.326, 9.254], [2.289, 8.23, 9.233], [-4.718, 6.27, 9.423], [-3.281, 12.023, 11.647], [-2.744, 8.932, 11.708], [-2.918, 2.568, 11.901], [-6.015, 8.895, 12.086], [-0.58, 6.655, 12.044], [0.18, 2.933, 12.002], [-4.645, 5.131, 12.247], [2.97, 5.63, 12.649], [-4.193, 10.221, 13.607], [-0.411, 9.131, 13.565], [-6.616, 6.76, 13.66], [-2.648, 5.956, 13.689], [0.797, 4.862, 13.755], [-1.268, 1.529, 13.763], [-1.891, 10.923, 14.452], [-4.281, 12.707, 14.392], [1.194, 2.268, 14.44], [-1.382, 3.956, 14.507], [-2.884, 8.237, 14.523], [-0.379, 6.831, 14.7], [-6.284, 10.78, 15.248], [-5.486, 8.583, 15.278], [-3.964, 4.232, 15.351], [-4.709, 6.397, 15.352], [2.233, 6.423, 15.348], [1.47, 8.613, 15.401], [-3.548, 10.507, 16.167], [-0.422, 1.762, 16.177], [-1.262, 8.863, 16.167], [0.269, 4.45, 16.197], [-7.422, 6.659, 16.17], [-2.002, 6.127, 16.282], [-5.881, 4.763, 17.037], [-7.401, 9.132, 17.015], [0.326, 6.951, 17.115], [-2.028, 3.662, 17.076], [-3.577, 8.043, 17.046], [-5.107, 12.415, 16.994], [-3.563, 5.579, 17.914], [-5.102, 9.966, 17.851], [2.652, 7.774, 17.899], [0.291, 9.409, 17.915], [-5.894, 7.223, 17.897], [1.862, 5.028, 17.881], [-1.636, 7.508, 18.758], [-3.177, 11.87, 18.739], [-0.06, 3.114, 18.748], [-2.413, 9.685, 18.744], [-8.575, 7.495, 18.732], [-0.845, 5.315, 18.763], [-5.119, 5.038, 19.616], [-6.653, 9.418, 19.601], [1.091, 7.225, 19.632], [-2.777, 3.395, 19.62], [-4.345, 7.775, 19.61], [3.416, 5.584, 19.599], [-4.338, 10.23, 20.458], [-1.219, 1.485, 20.471], [-2.793, 5.858, 20.464], [-0.474, 9.138, 20.467], [-6.658, 6.95, 20.473], [1.1, 4.765, 20.46], [-2.025, 11.056, 21.322], [1.096, 2.304, 21.332], [-0.457, 6.675, 21.311], [-2.799, 8.319, 21.316], [-4.334, 12.698, 21.33], [-1.229, 3.945, 21.299], [-4.732, 6.405, 22.187], [-6.255, 10.776, 22.199], [1.475, 8.596, 22.166], [-5.496, 8.59, 22.192], [2.259, 6.395, 22.183], [-3.955, 4.228, 22.173], [-3.574, 10.504, 23.034], [-0.457, 1.749, 23.051], [-2.028, 6.129, 23.016], [-1.243, 8.859, 23.017], [-7.421, 6.687, 23.08], [0.334, 4.494, 23.032], [-7.425, 9.135, 23.938], [0.292, 6.943, 23.856], [-5.895, 4.763, 23.885], [-3.561, 8.044, 23.894], [-5.081, 12.414, 23.916], [-1.992, 3.672, 23.816]]}}], "notes_on_the_results": {"notes": ["in cells 1, 2 and 3 the two interfaces together are rich in the semiconductor's anions, as the search could choose among a face's endings and add atoms; a real contact with fewer to draw on could have another barrier", "at electron barriers under 0.12 eV the Fermi level is inside r²SCAN's own conduction band, whose electrons may hold the barrier up", "the search could add or remove atoms at the chemical potentials given, as if from a reservoir, and the interface energy includes what that gained; had the two crystals been their only source, with pure elements left over, the same cells would give 1.89 J/m², or less if those elements reacted in turn", "the calculated gap is 0.2 to 0.4 eV narrower than the measured one"]}, "run_times": ["structure search with the learned potential PET-MAD, 3 runs (120 to 184 atoms): 671 to 828 s each on 16 vCPUs (AMD EPYC, Intel Xeon).", "r²SCAN relaxation in our DFT code (120 atoms): 195 s on 16 vCPUs (AMD EPYC).", "r²SCAN single point in our DFT code (120 atoms): 1,621 s on 16 vCPUs (Intel Xeon).", "r²SCAN relaxation in our DFT code, 2 runs (178 to 184 atoms): 324 to 422 s each on 60 vCPUs (AMD EPYC).", "r²SCAN single point in our DFT code, 2 runs (178 to 184 atoms): 208 to 283 s each on 60 vCPUs (AMD EPYC)."]}